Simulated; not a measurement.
{"formula": "NbRuPtGa", "space_group": "I-4m2", "property": "relaxed structure and formation energy", "method": {"name": "r²SCAN", "program": "dft", "known_error": "On alloys and other crystals with few anions or none in our tests, it missed measured formation enthalpies by 0.05 eV per atom and volumes by 1.5% on average. Its competing phases and elements may have used any of our builds. Put on one zero, their energies agreed within 0.13 meV per atom in nine of ten, but about one magnetic run in fifty ended in another state."}, "notes": ["A learned potential took the relaxation's first steps, and DFT finished it. No distortion of lower symmetry was looked for, except any that an order of spins or orbitals brings, so the crystal may be unstable against one.", "The values with spin–orbit coupling rest on a further run, with no atom moved. All the others leave it out.", "The hull is built from a list of measured and predicted phases of these elements, in the same method. Most of those were relaxed by a learned potential and then loosely by DFT, which in a few left the potential's cell as it was.", "In our tests the cohesive energies of 22 transition metals missed by 0.4 eV per atom on average, and a compound carries its elements' errors in proportion.", "The states at the Fermi level are averaged over about 0.1 eV.", "The formation energy is relative to bcc Nb, hcp Ru, fcc Pt and α-Ga.", "Our list of phases has no other structure of this formula, so none was compared."], "values": {"formation_energy_eV_per_atom": -0.576, "energy_above_hull_meV_per_atom": 89, "cohesive_energy_eV_per_atom": 5.89, "band_gap_eV": 0.0, "states_at_fermi_level_per_eV_per_atom": 0.17, "unenhanced_sommerfeld_coefficient_mJ_per_K2_per_mol_of_atoms": 0.41, "density_g_per_cm3": 12.62, "volume_Å3_per_atom": 15.09, "magnetic_order": "none", "formation_energy_with_spin_orbit_eV_per_atom": -0.569, "band_gap_with_spin_orbit_eV": 0.0, "states_at_fermi_level_with_spin_orbit_per_eV_per_atom": 0.17, "dimensions_of_bonding": 3, "is_polar": false, "nearest_neighbours_Å": {"Nb–Pt": 2.75, "Nb–Ru": 2.75, "Ru–Ga": 2.75}, "neighbours": {"Nb": "4 Ru at 2.75 Å, 4 Pt at 2.75 Å and 4 Ga at 2.84 Å [cuboctahedron]", "Ru": "4 Nb at 2.75 Å, 4 Ga at 2.75 Å and 4 Pt at 2.84 Å [cuboctahedron]", "Pt": "4 Nb at 2.75 Å, 4 Ga at 2.75 Å and 4 Ru at 2.84 Å [cuboctahedron]", "Ga": "4 Ru at 2.75 Å, 4 Pt at 2.75 Å and 4 Nb at 2.84 Å [cuboctahedron]"}, "lowest_mixture_of_other_formulas": [{"formula": "Ru2NbGa", "space_group": "Fm-3m", "share_of_atoms": 0.5, "formation_energy_eV_per_atom": -0.587, "structure_is_from": "the Materials Project"}, {"formula": "Nb3Pt4Ga2", "space_group": "C2/m", "share_of_atoms": 0.281, "formation_energy_eV_per_atom": -0.75, "structure_is_by_analogy": true}, {"formula": "PtGa", "space_group": "P6_3/mmc", "share_of_atoms": 0.125, "formation_energy_eV_per_atom": -0.708, "structure_is_from": "Alexandria"}, {"formula": "NbPt2", "space_group": "Immm", "share_of_atoms": 0.094, "formation_energy_eV_per_atom": -0.77, "structure_is_from": "the Materials Project"}], "energy_above_that_mixture_meV_per_atom": 89}, "structure": {"cell": {"a": 4.016, "c": 7.488}, "sites": [["Nb", "2a", 0, 0, 0], ["Ru", "2c", 0, 0.5, 0.25], ["Pt", "2d", 0, 0.5, 0.75], ["Ga", "2b", 0, 0, 0.5]], "relaxed_in": "r²SCAN", "before_relaxation": {"source": "a calculated one from the Alexandria database", "space_group": "I-4m2", "cell": {"a": 4.04, "c": 7.585}, "sites": [["Nb", "2a", 0, 0, 0], ["Ru", "2c", 0, 0.5, 0.25], ["Pt", "2d", 0, 0.5, 0.75], ["Ga", "2b", 0, 0, 0.5]]}}, "notes_on_the_results": {"notes": ["No lower state came from starting with parallel or opposed spins.", "Its electrons could fill whole bands, but these overlap the next by at least 0.70 eV."]}, "run_times": {"relaxation_and_ground_state": ["The learned potential PET-MAD, first guess at the structure, which DFT may not use (4 atoms): 9 s on 4 vCPUs (Intel Xeon).", "r²SCAN single point, 8 runs: from 3 s (4 atoms, 576 k-points, light settings) to 19 s (8 atoms, 288 k-points, spin-polarised, light settings) on 4 vCPUs (AMD EPYC), summing to 68 s.", "r²SCAN relaxation (4 atoms, 600 k-points, 6 steps): 7 s on 4 vCPUs (AMD EPYC).", "r²SCAN relaxation (4 atoms, 3,456 k-points, 4 steps): 11 s on 16 vCPUs (Intel Xeon).", "r²SCAN single point with band energies (4 atoms, 800 k-points, bands at 301 k-points): 10 s on 4 vCPUs (AMD EPYC).", "r²SCAN single point with density of states (4 atoms, 14×14×14 k-mesh): 12 s on 4 vCPUs (AMD EPYC).", "r²SCAN+SOC single point with density of states (4 atoms, 14×14×14 k-mesh): 10 s on 16 vCPUs (AMD EPYC).", "Together these used 13 vCPU-minutes."]}}